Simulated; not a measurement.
{"formula": "LaNbN2", "space_group": "Pnma", "property": "relaxed structure and formation energy", "method": {"name": "r²SCAN", "program": "dft", "known_error": "On compounds other than oxides and halides in our tests, it missed measured formation enthalpies by 0.06 eV per atom and volumes by 1.6% on average. Its competing phases and elements may have used one too. Put on one zero, their energies agreed within 0.13 meV per atom in nine of ten, but about one magnetic run in fifty ended in another state."}, "notes": ["A learned potential took the relaxation's first steps, and DFT finished it. No distortion of lower symmetry was looked for, except any that an order of spins or orbitals brings, so the crystal may be unstable against one.", "The hull is built from a list of measured and predicted phases of these elements, in the same method. Most of those were relaxed by a learned potential and then loosely by DFT, which in a few left the potential's cell as it was.", "In our tests the cohesive energies of 22 transition metals missed by 0.4 eV per atom on average, and a compound carries its elements' errors in proportion.", "The states at the Fermi level are averaged over about 0.1 eV.", "A label such as N1 counts that element's sites, in the structure's order.", "The formation energy is relative to double hcp La, bcc Nb and N₂ molecules.", "Our list of phases has no other structure of this formula, so none was compared."], "values": {"formation_energy_eV_per_atom": -1.45, "energy_above_hull_meV_per_atom": 11, "cohesive_energy_eV_per_atom": 6.44, "band_gap_eV": 0.0, "states_at_fermi_level_per_eV_per_atom": 0.31, "unenhanced_sommerfeld_coefficient_mJ_per_K2_per_mol_of_atoms": 0.73, "density_g_per_cm3": 7.64, "volume_Å3_per_atom": 14.13, "magnetic_order": "none", "dimensions_of_bonding": 3, "is_polar": false, "nearest_neighbours_Å": {"Nb–N": 2.13, "La–N": 2.54}, "neighbours": {"La": "7 N at 2.54 to 2.73 Å, 7 Nb at 3.30 to 3.44 Å and 6 La (2 at 3.45, 2 at 3.63 and 2 at 3.87 Å)", "Nb": "5 N at 2.13 to 2.21 Å, 4 Nb (2 at 3.10 and 2 at 3.45 Å) and 7 La at 3.30 to 3.44 Å [NbN₅ trigonal bipyramid]", "N1": "2 Nb at 2.13 and 2.17 Å (177° apart) and 4 La (2 at 2.56 and 2 at 2.62 Å)", "N2": "3 Nb (2 at 2.15 and 1 at 2.21 Å) and 3 La (1 at 2.54 and 2 at 2.73 Å)"}, "lowest_mixture_of_other_formulas": [{"formula": "La3Nb2N6", "space_group": "I4/mmm", "share_of_atoms": 0.688, "formation_energy_eV_per_atom": -1.561, "structure_is_from": "the Materials Project"}, {"formula": "Nb2N", "space_group": "P-31m", "share_of_atoms": 0.188, "formation_energy_eV_per_atom": -1.052, "structure_is_from": "the Materials Project"}, {"formula": "LaN", "space_group": "I4mm", "share_of_atoms": 0.125, "formation_energy_eV_per_atom": -1.531, "structure_is_from": "our own calculations"}], "energy_above_that_mixture_meV_per_atom": 11}, "structure": {"cell": {"a": 5.901, "b": 3.451, "c": 11.101}, "sites": [["La", "4c", 0.0789, 0.25, 0.1375], ["Nb", "4c", 0.4235, 0.25, 0.8914], ["N", "4c", 0.1652, 0.25, 0.7517], ["N", "4c", 0.2119, 0.25, 0.4823]], "relaxed_in": "r²SCAN", "before_relaxation": {"source": "a calculated one from the Alexandria database", "space_group": "Pnma", "cell": {"a": 5.92, "b": 3.457, "c": 11.172}, "sites": [["La", "4c", 0.0793, 0.25, 0.1382], ["Nb", "4c", 0.4217, 0.25, 0.8922], ["N", "4c", 0.1648, 0.25, 0.752], ["N", "4c", 0.2172, 0.25, 0.4835]]}}, "notes_on_the_results": {"notes": ["Through its 7 N, La shares faces with 2 La, edges with 4 La and 7 Nb, and corners with 4 La and 3 Nb. Through its 5 N, Nb shares edges with 7 La and 2 Nb, and corners with 3 La and 4 Nb (Nb–N–Nb 107 to 177°).", "The LaN in the mixture lies 12 meV per atom below a measured form, which is in space group Fm-3m (COD 1537959).", "The relaxed crystal is itself among the listed phases, one from Alexandria.", "No lower state came from starting with parallel or opposed spins."]}, "run_times": {"relaxation_and_ground_state": ["The learned potential PET-MAD, first guess at the structure, which DFT may not use (16 atoms): 15 s on 4 vCPUs (Intel Xeon).", "r²SCAN single point, 3 runs (16 atoms): from 15 s (150 k-points, light settings) to 22 s (48 k-points, spin-polarised) on 4 vCPUs (AMD EPYC), summing to 54 s.", "r²SCAN single point, 9 runs: from 7 s (16 atoms, 150 k-points, spin-polarised, light settings) to 21 s (32 atoms, 80 k-points, spin-polarised, light settings) on 16 vCPUs (AMD EPYC), summing to 2.1 min.", "r²SCAN relaxation (16 atoms, 180 k-points, 7 steps): 16 s on 16 vCPUs (AMD EPYC).", "r²SCAN single point with band energies (16 atoms, 210 k-points, bands at 176 k-points): 17 s on 16 vCPUs (AMD EPYC).", "Together these used 48 vCPU-minutes."]}}